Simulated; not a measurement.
{"formula": "ZnGa2O4", "space_group": "Fd-3m", "property": "the optical frequencies, with the atoms that move in each", "method": {"name": "lattice dynamics at Γ, starting from the crystal as relaxed in revPBE", "program": "our DFT code", "run_in": "revPBE", "as_run": ["Our DFT code calculated the vibrations at Γ by perturbation theory in revPBE, for the relaxed crystal."], "in_general": "The harmonic frequencies at the zone centre of the primitive cell are calculated in the ground state's own method and magnetic order, for a metal or an insulator. They leave out the longitudinal shift, anharmonicity and the rest of the zone, so they can't show that a crystal is stable. Against 15 or more crystals' measurements, r²SCAN's and HSE06's highest frequency was typically 2 or 3% off, more if soft. Our DFT code gives the force constants, or VASP the forces on displaced atoms, from which our own scripts take them. The scripts impose the crystal's symmetry and the acoustic sum rule, and find the modes."}, "notes": ["Our DFT code calculated the vibrations at Γ by perturbation theory in revPBE, for the relaxed crystal."], "structure": {"origin_choice": 2, "cell": {"a": 8.506}, "sites": [["Zn", "8a", 0.125, 0.125, 0.125], ["Ga", "16d", 0.5, 0.5, 0.5], ["O", "32e", 0.2617, 0.2617, 0.2617]], "relaxed_in": "revPBE", "starting_structure": "a calculated one from the Materials Project"}, "values": {"lowest_optical_vibration_at_Γ_in_cm⁻¹": 123, "highest_vibration_at_Γ_without_the_longitudinal_shift_in_cm⁻¹": 647}, "notes_on_the_results": {"notes": ["Optical vibrations at Γ in cm⁻¹, each with the element that has the largest share of its kinetic energy: 123 (×3, 95% Ga), 159 (×3, 55% Zn), 170 (×3, 96% Zn), 195 (×2, 100% Ga), 298 (×3, 100% O), 301 (×3, 64% Ga), 333 (×2, 100% O), 359 (×3, 61% O), 374 (99% Ga), 381 (×3, 95% O), 415 (×3, 96% O), 503 (×3, 91% O), 507 (×2, 100% O), 552 (×3, 100% O), 634 (99% O), 647 (100% O). In a polar crystal these are the transverse frequencies.", "Each element's frequency in cm⁻¹, if one of its atoms moved in every primitive cell, all in step, with the other atoms held, as a root mean square over sites and directions: Zn 188, Ga 240 and O 439. The root mean square of all the frequencies at Γ, with the three acoustic ones as zero, is 363 cm⁻¹."]}, "run_times": {"this_calculation": ["Our DFT code, revPBE DFPT Γ-point phonons with their ground state (14 atoms, 5×5×5 k-mesh): 22 s on 16 vCPUs (Intel Xeon)."]}}